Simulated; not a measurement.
{"formula": "K2Ca(CO3)2", "space_group": "R-3m", "property": "the elastic constants, and the bulk, shear and Young's moduli", "method": {"name": "small strains, starting from the crystal as relaxed in r²SCAN+rVV10", "program": "our DFT code", "run_in": "r²SCAN+rVV10", "as_run": ["Our DFT code strained the relaxed crystal, in r²SCAN+rVV10."], "by_quantity": ["bulk modulus: r²SCAN+rVV10, Hill's mean"], "in_general": "The cell is strained slightly along each independent direction, its atoms are relaxed, and the elastic constants are read from the stresses, in the ground state's own method and magnetic order. The moduli are Hill's means for a dense polycrystal at 0 K. They say how a perfect crystal gives at first, and nothing of when it yields or breaks. Our DFT code, VASP or ABINIT gives the forces and stresses, and our own scripts fit the constants to them. Outside our DFT code they also relax the atoms, and they correct VASP's stress for its cutoff."}, "notes": ["Our DFT code strained the relaxed crystal, in r²SCAN+rVV10."], "caution": "Some of these results are doubtful; see the notes after them.", "values": {"bulk_modulus_in_GPa": 58, "shear_modulus_in_GPa": 24, "Young's_modulus_in_GPa": 63}, "structure": {"cell": {"a": 5.367, "c": 17.703}, "sites": [["K", "6c", 0, 0, 0.2091], ["Ca", "3a", 0, 0, 0], ["C", "6c", 0, 0, 0.4131], ["O", "18h", 0.1385, 0.8615, 0.5864]], "relaxed_in": "r²SCAN+rVV10", "starting_structure": "a measured one from the Crystallography Open Database"}, "notes_on_the_results": {"notes": ["Elastic constants in GPa (atoms relaxed under strains of about 1%, x along a and y in the plane of a and b): C₁₁ = 138, C₁₂ = 45.7, C₁₃ = 37.2, C₃₃ = 57.7, C₄₄ = 12.3, C₁₄ = −4.1.", "A polycrystal, by Hill's mean: bulk modulus 57.9 GPa, shear modulus 23.8 GPa, Young's modulus 62.7 GPa, Poisson's ratio 0.32. The crystal is so anisotropic that the mean is only a rough guide, since Reuss's and Voigt's bounds put the shear modulus between 19.2 and 28.4 GPa."]}, "run_times": {"this_calculation": ["Our DFT code, r²SCAN+rVV10 relaxation in a fixed cell for the elastic constants, 5 runs (11 atoms, 196 k-points): from 5 s (3 steps) to 14 s (6 steps) on 16 vCPUs, summing to 44 s."]}}